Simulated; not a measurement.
{"formula": "Y2RhIr", "space_group": "Fm-3m", "property": "plasma frequency and Fermi velocity", "method": {"name": "r²SCAN", "program": "The DFT code and BoltzTraP2 26.3.1", "known_error": "In our tests on 28 metals, its plasma frequencies missed the measured ones by 13% in the median and were mostly too high, most of all in the magnets Fe and FeSn, at 1.7 and 2.6 times the measured."}, "notes": ["BoltzTraP2 interpolated the bands from 3864 irreducible k-points. The sums over the Fermi surface are at 300 K, without spin–orbit coupling. The plasma frequency is Drude's, unscreened. All electrons are taken to have one mean free path λ, which isn't calculated. Correlations that make electrons heavier are left out."], "structure": {"cell": {"a": 6.829}, "sites": [["Y", "8c", 0.25, 0.25, 0.25], ["Rh", "4a", 0, 0, 0], ["Ir", "4b", 0.5, 0.5, 0.5]], "relaxed_in": "r²SCAN", "starting_structure": "a calculated one from the Materials Project"}, "values": {"plasma_frequency_eV": 3.96, "rms_fermi_velocity_1e5_m_per_s": 5.67, "resistivity_times_mean_free_path_1e-16_ohm_m2": 19.4}, "ground_state": {"method": "r²SCAN", "program": "dft", "energy_above_hull_meV_per_atom": 0, "magnetic_order": "none"}, "notes_on_the_results": {"notes": ["On their own k-mesh, these sums have 0.37 states per eV and atom at the Fermi level."]}, "run_times": {"this_property": ["r²SCAN single point with band energies, 9 runs (4 atoms, 8×8×8 k-mesh): from 7 s (bands at 45 k-points) to 12 s (bands at 560 k-points) on 4 vCPUs (AMD EPYC), summing to 87 s.", "r²SCAN single point with band energies, 3 runs (4 atoms, 8×8×8 k-mesh): from 9 s (bands at 1,440 k-points) to 13 s (bands at 1,932 k-points) on 16 vCPUs (AMD EPYC), summing to 34 s.", "BoltzTraP2, band interpolation and Boltzmann transport, 5 runs (4 atoms, 4 bands): from 9 s (220 irreducible k-points) to 43 s (1,440 irreducible k-points) on 4 vCPUs (AMD EPYC), summing to 90 s.", "BoltzTraP2, band interpolation and Boltzmann transport (4 atoms, 4 bands, 3,864 irreducible k-points): 3.4 min on 32 vCPUs (AMD EPYC).", "Together these used 2.2 vCPU-hours."]}}